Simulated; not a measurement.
{"formula": "Ba2In6Sn3", "space_group": "P-62m", "property": "plasma frequency and Fermi velocity", "method": {"name": "r²SCAN", "program": "The DFT code and BoltzTraP2 26.3.1", "known_error": "In our tests on 28 metals, its plasma frequencies missed the measured ones by 13% in the median and were mostly too high, most of all in the magnets Fe and FeSn, at 1.7 and 2.6 times the measured."}, "notes": ["BoltzTraP2 interpolated the bands from 360 irreducible k-points. The sums over the Fermi surface are at 300 K, without spin–orbit coupling. The plasma frequency is Drude's, unscreened. All electrons are taken to have one mean free path λ, which isn't calculated. Correlations that make electrons heavier are left out.", "The remaining notes are on the crystal's structure and ground state.", "r²SCAN puts grey tin, the reference for Sn, about 0.1 eV per atom too far below white tin, the metal (against the real difference in Mehl et al., arXiv:2010.07168). So a metal's formation energy can be about 0.1 eV too high for each Sn atom, as our fit to measured intermetallics also finds, with a wide scatter. That changes its energy above the hull only where elemental Sn is a competing phase."], "structure": {"cell": {"a": 9.262, "c": 4.682}, "sites": [["Ba", "2c", "1/3", "2/3", 0], ["In", "3f", 0.1891, 0, 0], ["In", "3g", 0.7119, 0, 0.5], ["Sn", "3g", 0.3899, 0, 0.5]], "relaxed_in": "r²SCAN", "starting_structure": "a calculated one from the Alexandria database"}, "values": {"plasma_frequency_eV": 3.45, "rms_fermi_velocity_1e5_m_per_s": 5.65, "resistivity_times_mean_free_path_1e-16_ohm_m2": 24.8, "lowest_plasma_frequency_eV": 3.36, "highest_plasma_frequency_eV": 3.5, "resistivity_times_mean_free_path_along_best_axis_1e-16_ohm_m2": 23.3, "resistivity_times_mean_free_path_along_worst_axis_1e-16_ohm_m2": 28.3}, "ground_state": {"method": "r²SCAN", "program": "dft", "energy_above_hull_meV_per_atom": 114, "magnetic_order": "none"}, "notes_on_the_results": {"notes": ["The plasma frequency is 3.50 eV in the ab plane and 3.36 along c, with a root mean square of 3.45. On their own k-mesh, these sums have 0.45 states per eV and atom at the Fermi level.", "The resistivity times λ is 23.3 × 10⁻¹⁶ Ω m² in the ab plane and 28.3 along c, with a harmonic mean of 24.8."]}, "run_times": {"this_property": ["r²SCAN single point with band energies (11 atoms, 225 k-points, bands at 30 k-points): 48 s on 4 vCPUs (Intel Xeon).", "r²SCAN single point with band energies, 6 runs (11 atoms, 225 k-points): from 10 s (bands at 154 k-points) to 1.9 min (bands at 320 k-points) on 16 vCPUs, summing to 5.7 min.", "BoltzTraP2, band interpolation and Boltzmann transport, 4 runs (11 atoms, 5 bands): from 4 s (30 irreducible k-points) to 7 s (360 irreducible k-points) on 4 vCPUs (AMD EPYC), summing to 23 s.", "Together these used 96 vCPU-minutes."]}}